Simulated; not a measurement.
{"formula": "RaSrInSbO6", "space_group": "F-43m", "property": "refractive index and optical absorption", "method": {"name": "r²SCAN by independent particles, moved to HSE06's gap, without excitons, local fields, phonons or spin–orbit coupling", "program": "dft", "known_error": "In our tests on 54 crystals with direct gaps over 1.2 eV, it missed the refractive index measured below the gap by 3% on average, while Abbe numbers were about a quarter too high, and absorption near the edge was often only half the measured."}, "notes": ["If p, d or f levels of Sb form a band edge, spin–orbit coupling mixes them, which can brighten a weak or forbidden transition, though not one that parity forbids.", "The onsets share the error of HSE06's gap. In our tests on 31 oxides and halides of Zn, Cd, Ga, In, Ge, Sn or Sb, HSE06's gap was nearly always narrower than the measured one, by 0.55 eV on average.", "The remaining notes are on the crystal's structure and ground state.", "Nearly all the compounds of Ra from which the hull is built are copies of like elements' compounds, so a missing competing phase is likelier than usual.", "The gap of an oxide of Zn, Cd, In or tetravalent Sn in r²SCAN is often half the real one."], "caution": "Some of these results are doubtful; see the notes after them.", "structure": {"cell": {"a": 8.275}, "sites": [["Ra", "4a", 0, 0, 0], ["Sr", "4b", 0.5, 0.5, 0.5], ["In", "4c", 0.25, 0.25, 0.25], ["Sb", "4d", 0.75, 0.75, 0.75], ["O", "24g", 0.5098, 0.25, 0.25]], "relaxed_in": "r²SCAN", "starting_structure": "a guess, made by putting other elements into another crystal's structure, with its cell estimated from like compounds, by learned potentials and a fit to DFT's volumes"}, "values": {"refractive_index_at_long_wavelengths": 1.96, "electronic_permittivity": 3.86, "refractive_index_at_589_nm": 2.01, "abbe_number": null, "onset_of_direct_absorption_at_1_per_μm_eV": 3.09, "onset_above_band_gap_eV": 0.45, "onset_of_direct_absorption_at_10_per_μm_eV": 5.22, "direct_absorption_at_589_nm_per_μm": 0, "efficiency_of_an_ideal_solar_cell_0.5_μm_thick_by_direct_absorption_percent": 3.1}, "ground_state": {"method": "r²SCAN", "program": "dft", "energy_above_hull_meV_per_atom": 32, "magnetic_order": "none"}, "notes_on_the_results": {"notes": ["Every transition is moved up by 0.95 eV, which makes the least direct gap 2.65 eV, as in HSE06. That is also its band gap.", "The transition across r²SCAN's least direct gap, at Γ, is forbidden or nearly so: its Kane energy 2|p|²/m is under 0.01 eV. The first transition at that point whose mean Kane energy is 1 eV or more lies 0.43 eV higher.", "Direct absorption that is under 1 per μm, but can still matter in a thick piece, begins at the least direct gap of 2.65 eV.", "Up to 10 eV, the mean ε₂, smoothed by 0.1 eV, has a peak of 5.1 at 8.8 eV.", "The index rises by 0.0431 from 656 to 486 nm, for an Abbe number of 23.5, which doesn't count, since the crystal absorbs at or near those wavelengths.", "Sunlight (AM1.5G) offers 4.6 mA/cm² above the band gap of 2.65 eV, of which a film 500 nm thick on a mirror, with no reflection at its front, absorbs 1.4. With only the radiative loss of a perfect absorber with that gap, a film's efficiency would be 3.1%."]}, "run_times": {"this_property": ["HSE06 single point (10 atoms, 4×4×4 k-mesh): 8 s on 16 vCPUs (AMD EPYC).", "r²SCAN single point with independent-particle optics, 2 runs (10 atoms, 5×5×5 k-mesh): 5 s (1 k-point for the optics, 25 empty bands) and 42 s (41 empty bands, k·p interpolation between the k-points) on 4 vCPUs (AMD EPYC).", "Together these used 5.3 vCPU-minutes."]}}